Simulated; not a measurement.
{"series": "H on As's site in InAs, at each charge, as a scatterer of heat", "what_changes": "the charge", "about": "These values are gathered from the members' own records, and the series may have further members that aren't given here. A pair of members is compared in the methods that have both. The methods disagree on it if two put it in opposite orders, each by more than any stated margin, and it's otherwise too close to tell if one is within that margin. Signs are counted likewise. A percentage is null where the mean size is within the margin. Agreement between methods doesn't show that they're right.", "quantities": [{"quantity": "the thermal resistivity that 1e20 defects per cm³ add at 300 K, in m K/kW", "methods_and_checks": ["Each value is from VASP's force constants in that method, our T-matrix for one defect, and phono3py's Boltzmann equation, with our own sum over the three lowest branches. HSE06 and PBEsol take part of their force constants from r²SCAN, so the three aren't independent. Scattering by free carriers is left out, and for dopants that give them the measured added resistivity is typically four times r²SCAN's. For other impurities r²SCAN's is typically off by a factor of 1.6, either way. Both missed our pass mark of 1.5. Defects nearly always lower the conductivity, so the tally of signs says little here."], "members": [{"member": "a charge of +2", "note": "In r²SCAN the guest has moved 1.0 Å off the site of the As that it replaces, so it isn't a plain substitution, and is more like an interstitial beside a vacancy.", "r²SCAN": 66.2, "HSE06": 60.0, "PBEsol": 75.4}, {"member": "a charge of 0", "note": "It's rough in PBEsol, for a reason that its own record gives. In r²SCAN the guest has moved 1.4 Å off the site of the As that it replaces, so it isn't a plain substitution, and is more like an interstitial beside a vacancy.", "r²SCAN": 52.5, "HSE06": 50.5, "PBEsol": 60.6}], "agreement": {"all methods": {"on_each_member's_sign": {"agree": 2, "disagree": 0}, "on_each_pair's_order": {"agree": 1, "disagree": 0}}, "HSE06 against r²SCAN": {"on_each_member's_sign": {"agree": 2, "disagree": 0}, "on_each_pair's_order": {"agree": 1, "disagree": 0}, "mean_difference": -4.1, "mean_absolute_difference_as_percent_of_the_mean_size": 6.9, "mean_absolute_difference_in_changes_between_members_as_percent_of_their_mean_size": 30.7}, "PBEsol against r²SCAN": {"on_each_member's_sign": {"agree": 2, "disagree": 0}, "on_each_pair's_order": {"agree": 1, "disagree": 0}, "mean_difference": 8.65, "mean_absolute_difference_as_percent_of_the_mean_size": 14.6, "mean_absolute_difference_in_changes_between_members_as_percent_of_their_mean_size": 8.0}}}, {"quantity": "the fall in the conductivity, as a mean over directions, at 300 K with 1e20 defects per cm³, in per cent", "methods_and_checks": ["Each value is from VASP's force constants in that method, our T-matrix for one defect, and phono3py's Boltzmann equation, with our own sum over the three lowest branches. HSE06 and PBEsol take part of their force constants from r²SCAN, so the three aren't independent. Scattering by free carriers is left out, and for dopants that give them the measured added resistivity is typically four times r²SCAN's. For other impurities r²SCAN's is typically off by a factor of 1.6, either way. Both missed our pass mark of 1.5. Defects nearly always lower the conductivity, so the tally of signs says little here."], "members": [{"member": "a charge of +2", "note": "In r²SCAN the guest has moved 1.0 Å off the site of the As that it replaces, so it isn't a plain substitution, and is more like an interstitial beside a vacancy.", "r²SCAN": 62.6, "HSE06": 63.0, "PBEsol": 61.9}, {"member": "a charge of 0", "note": "It's rough in PBEsol, for a reason that its own record gives. In r²SCAN the guest has moved 1.4 Å off the site of the As that it replaces, so it isn't a plain substitution, and is more like an interstitial beside a vacancy.", "r²SCAN": 57.0, "HSE06": 58.9, "PBEsol": 56.6}], "agreement": {"margin": 1.0, "all methods": {"on_each_member's_sign": {"agree": 2, "disagree": 0}, "on_each_pair's_order": {"agree": 1, "disagree": 0}}, "HSE06 against r²SCAN": {"on_each_member's_sign": {"agree": 2, "disagree": 0}, "on_each_pair's_order": {"agree": 1, "disagree": 0}, "mean_difference": 1.15, "mean_absolute_difference_as_percent_of_the_mean_size": 1.9, "mean_absolute_difference_in_changes_between_members_as_percent_of_their_mean_size": 26.8}, "PBEsol against r²SCAN": {"on_each_member's_sign": {"agree": 2, "disagree": 0}, "on_each_pair's_order": {"agree": 1, "disagree": 0}, "mean_difference": -0.55, "mean_absolute_difference_as_percent_of_the_mean_size": 0.9, "mean_absolute_difference_in_changes_between_members_as_percent_of_their_mean_size": 5.4}}}, {"quantity": "the guest's mean stiffness against being moved alone, as a change in per cent from that of the atom that it replaces", "methods_and_checks": ["Each value is from VASP's force constants in that method, our T-matrix for one defect, and phono3py's Boltzmann equation, with our own sum over the three lowest branches. HSE06 and PBEsol take part of their force constants from r²SCAN, so the three aren't independent. Scattering by free carriers is left out, and for dopants that give them the measured added resistivity is typically four times r²SCAN's. For other impurities r²SCAN's is typically off by a factor of 1.6, either way. Both missed our pass mark of 1.5."], "members": [{"member": "a charge of +2", "note": "In r²SCAN the guest has moved 1.0 Å off the site of the As that it replaces, so it isn't a plain substitution, and is more like an interstitial beside a vacancy.", "r²SCAN": -83.0, "HSE06": -84.0, "PBEsol": -82.0}, {"member": "a charge of 0", "note": "It's rough in PBEsol, for a reason that its own record gives. In r²SCAN the guest has moved 1.4 Å off the site of the As that it replaces, so it isn't a plain substitution, and is more like an interstitial beside a vacancy.", "r²SCAN": -79.0, "HSE06": -81.0, "PBEsol": -79.0}], "agreement": {"margin": 2.0, "all methods": {"on_each_member's_sign": {"agree": 2, "disagree": 0}, "on_each_pair's_order": {"agree": 1, "disagree": 0}}, "HSE06 against r²SCAN": {"on_each_member's_sign": {"agree": 2, "disagree": 0}, "on_each_pair's_order": {"agree": 1, "disagree": 0}, "mean_difference": -1.5, "mean_absolute_difference_as_percent_of_the_mean_size": 1.9, "mean_absolute_difference_in_changes_between_members_as_percent_of_their_mean_size": 25.0}, "PBEsol against r²SCAN": {"on_each_member's_sign": {"agree": 2, "disagree": 0}, "on_each_pair's_order": {"agree": 1, "disagree": 0}, "mean_difference": 0.5, "mean_absolute_difference_as_percent_of_the_mean_size": 0.6, "mean_absolute_difference_in_changes_between_members_as_percent_of_their_mean_size": 25.0}}}]}